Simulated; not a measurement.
{"material": "amorphous Hf₈₄Al₁₀La₆ oxide", "family": "amorphous high-κ oxides", "design": {"base": "Hf", "second": "La", "second_percent": 6, "third": "Al", "third_percent": 10, "fourth": null, "fourth_percent": 0, "nitrogen": 0}, "nominal_atomic_percent": {"Al": 3.42, "Hf": 28.77, "La": 2.05, "O": 65.75}, "method": "One cell of this glass, which learned potentials quenched from the melt and DFT then relaxed. One cell's values scatter about the glass's. Springs kept the hot anions from pairing. So fast a quench leaves more disorder than a real glass has, and the composition may really crystallise or unmix. VASP then calculated the cells in r²SCAN+rVV10 at one k-point, without spin. A cell counts as relaxed if no force is over 0.15 eV/Å. A learned potential proposes how the ions follow a strain or a field, and directions in which it slides are pinned. That can leave one cell's modulus a fifth too high. The moduli are Voigt's averages, an upper bound. Neighbours are counted within 1.32 times the cation's usual distance to its three nearest anions, and their means are over the cations. The mean bond length averages each kind of bond's median. The formation energy is from the elements' crystals and molecules, whose runs had their own cutoff and k-meshes, with no correction. The electrons' responses are plain r²SCAN's. The spectrum is of independent electrons on a finer mesh, with the empty bands raised by HSE06's shift. Tauc's line is fitted where α is 30,000 to 200,000 per cm, and no gap is given where it ends well below the cells' lowest transitions. The index is at 633 nm, from ε∞ in a finite field, with that spectrum's dispersion.", "check_against_measurements": {"summary": "Against measurements on dense films and bulk glasses of oxides and oxynitrides, this method's mean error, and its root-mean-square error in a change, were: density 1% low and 5% (45 cases); Young's modulus 18% low and 21% (29 cases); index 1% high and 3% (34 cases); dielectric constant κ 3% low and 37% (76 cases); Tauc gap 13% low and 23% (31 cases, and 1 with no value). Over amorphous materials of all sorts, they were 1% high and 2% for 50 bond lengths, and 1% high and 13% for 53 coordination numbers. No formation energy or thermal conductivity was compared.", "properties": {"density": {"bar": "met", "least_change_taken_as_resolved": "12%"}, "Young's modulus": {"bar": "missed, with an error in a change of 21% (23% among films), against a bar of 11% and 64% for predicting no change", "least_change_taken_as_resolved": "26%"}, "refractive index": {"bar": "missed, with an error in a change of 4.1% among films, against a bar of 3.5% and 19% for predicting no change", "least_change_taken_as_resolved": "7%"}, "dielectric constant κ": {"bar": "missed, with an error in a change of 37% (45% among films), against a bar of 15% and 90% for predicting no change", "least_change_taken_as_resolved": "57%"}, "Tauc gap": {"bar": "missed, with an error in a change of 23%, against a bar of 9% and 39% for predicting no change", "least_change_taken_as_resolved": "26%"}, "mean bond length": {"bar": "missed, with an error in a change of 2.7% among films, against a bar of 2% and 22% for predicting no change", "least_change_taken_as_resolved": "4%"}, "mean coordination number": {"bar": "missed, with an error in a change of 13% (15% among films), against a bar of 10% and 69% for predicting no change", "least_change_taken_as_resolved": "17%"}}}, "atoms_in_the_cell": {"Al": 3, "Hf": 29, "La": 3, "O": 67}, "density_g_per_cm3": 9.018, "youngs_modulus_gpa": 134.991, "mean_coordination": 6.4, "mean_bond_length_angstrom": 2.139, "formation_energy_ev_per_atom": -3.698, "static_dielectric_constant": 21.089, "refractive_index": 2.086, "tauc_gap_ev": 5.314, "bulk_modulus_gpa": 148.779, "shear_modulus_gpa": 50.042, "electronic_dielectric_constant": 4.229, "hse06_gap_between_levels_at_gamma_ev": 5.216, "failures": [], "structure_from_the_learned_potential": {"cubic_cell_side_angstrom": 10.764, "positions_angstrom": {"Al": [[5.162, 5.353, 7.573], [6.134, 3.596, 10.478], [7.865, 9.288, 7.24]], "Hf": [[3.275, 7.871, 1.983], [9.324, 1.329, 8.446], [8.104, 6.548, 5.602], [0.288, 4.267, 8.988], [6.743, 5.086, 2.166], [7.086, 9.645, 4.317], [6.706, 0.198, 9.429], [0.153, 4.794, 5.801], [7.528, 3.582, 7.358], [10.154, 4.176, 2.25], [1.662, 1.6, 7.434], [4.525, 8.672, 7.852], [0.432, 6.622, 0.62], [4.863, 1.523, 1.578], [2.768, 4.801, 2.888], [3.475, 5.932, 10.001], [4.518, 3.119, 5.232], [3.907, 2.894, 9.074], [8.38, 2.615, 4.591], [2.912, 10.158, 10.283], [8.446, 0.687, 1.53], [8.768, 7.977, 2.112], [5.872, 8.927, 0.947], [10.368, 10.633, 5.612], [1.249, 2.16, 0.376], [1.0, 7.34, 4.344], [1.267, 1.991, 3.735], [5.013, 6.83, 4.625], [0.783, 9.943, 1.991]], "La": [[7.793, 6.748, 9.561], [3.554, 10.305, 4.515], [0.478, 7.751, 7.876]], "O": [[9.594, 9.853, 1.407], [8.609, 10.231, 8.503], [6.989, 7.085, 1.427], [0.279, 2.098, 9.28], [6.088, 3.097, 1.508], [5.528, 1.954, 9.985], [7.892, 1.003, 3.507], [6.965, 5.641, 7.219], [0.798, 5.428, 3.253], [2.674, 8.877, 8.67], [2.098, 0.698, 2.553], [8.242, 3.872, 2.927], [0.239, 0.17, 7.555], [4.704, 5.112, 5.823], [8.386, 1.191, 10.347], [1.682, 0.97, 5.493], [4.857, 9.918, 9.726], [7.328, 9.512, 2.316], [6.509, 7.988, 5.559], [4.417, 1.924, 3.531], [6.572, 2.933, 5.519], [3.99, 9.92, 1.407], [9.08, 3.538, 8.609], [10.382, 5.603, 7.646], [5.008, 8.264, 3.113], [0.978, 3.449, 7.147], [10.134, 2.088, 1.59], [7.291, 1.657, 8.01], [4.475, 7.438, 0.365], [2.484, 6.026, 1.196], [3.58, 4.845, 8.262], [1.095, 0.157, 0.189], [4.478, 4.347, 10.654], [0.517, 8.857, 5.656], [3.959, 8.269, 5.978], [0.097, 7.893, 2.362], [3.282, 1.701, 0.396], [6.368, 0.329, 0.911], [8.644, 7.728, 7.321], [1.834, 8.559, 0.625], [4.795, 5.084, 2.937], [7.17, 8.93, 10.231], [0.002, 4.522, 0.278], [6.226, 9.74, 7.675], [10.002, 6.429, 4.983], [8.749, 4.403, 5.823], [5.863, 3.922, 8.542], [9.371, 5.998, 1.721], [1.589, 3.309, 2.083], [8.511, 8.053, 4.003], [10.653, 0.293, 3.697], [6.837, 5.918, 4.101], [7.264, 4.855, 0.099], [1.456, 6.188, 9.548], [3.741, 2.397, 6.908], [2.111, 3.544, 9.811], [2.544, 3.551, 4.523], [10.441, 3.229, 4.201], [1.524, 6.267, 5.965], [2.905, 0.955, 8.818], [8.454, 10.026, 5.748], [4.99, 6.882, 8.576], [9.936, 7.458, 10.151], [2.991, 6.68, 3.752], [2.07, 8.939, 3.331], [9.345, 1.73, 6.222], [5.596, 10.673, 4.934]]}}, "structure_relaxed_by_dft": {"cubic_cell_side_angstrom": 10.749, "positions_angstrom": {"Al": [[5.165, 5.346, 7.574], [6.124, 3.583, 10.483], [7.848, 9.278, 7.223]], "Hf": [[3.276, 7.863, 1.988], [9.311, 1.321, 8.44], [8.105, 6.529, 5.595], [0.293, 4.273, 8.969], [6.731, 5.072, 2.168], [7.074, 9.629, 4.309], [6.697, 0.198, 9.414], [0.16, 4.771, 5.791], [7.519, 3.572, 7.355], [10.14, 4.171, 2.239], [1.648, 1.6, 7.442], [4.521, 8.658, 7.866], [0.441, 6.612, 0.626], [4.837, 1.502, 1.569], [2.759, 4.795, 2.878], [3.475, 5.922, 9.988], [4.504, 3.138, 5.225], [3.909, 2.882, 9.056], [8.358, 2.622, 4.585], [2.908, 10.148, 10.273], [8.426, 0.675, 1.537], [8.759, 7.966, 2.104], [5.867, 8.914, 0.954], [10.349, 10.631, 5.595], [1.239, 2.157, 0.37], [0.993, 7.331, 4.339], [1.274, 1.997, 3.724], [5.004, 6.829, 4.628], [0.771, 9.936, 1.981]], "La": [[7.779, 6.738, 9.545], [3.525, 10.283, 4.532], [0.472, 7.752, 7.867]], "O": [[9.581, 9.831, 1.383], [8.585, 10.217, 8.491], [6.978, 7.075, 1.432], [0.29, 2.093, 9.256], [6.073, 3.082, 1.522], [5.52, 1.943, 9.992], [7.894, 0.994, 3.514], [6.962, 5.626, 7.215], [0.797, 5.43, 3.216], [2.664, 8.857, 8.667], [2.091, 0.7, 2.526], [8.231, 3.861, 2.919], [0.227, 0.164, 7.545], [4.703, 5.121, 5.828], [8.375, 1.177, 10.336], [1.663, 0.977, 5.489], [4.851, 9.896, 9.725], [7.337, 9.505, 2.312], [6.504, 7.976, 5.562], [4.358, 1.954, 3.514], [6.555, 2.942, 5.516], [3.991, 9.916, 1.42], [9.079, 3.525, 8.594], [10.358, 5.605, 7.63], [5.017, 8.254, 3.109], [0.984, 3.454, 7.139], [10.127, 2.076, 1.59], [7.276, 1.651, 7.995], [4.468, 7.436, 0.363], [2.484, 6.021, 1.19], [3.584, 4.84, 8.257], [1.086, 0.155, 0.174], [4.471, 4.334, 10.651], [0.504, 8.848, 5.642], [3.954, 8.27, 5.977], [0.098, 7.886, 2.359], [3.267, 1.679, 0.371], [6.36, 0.32, 0.914], [8.636, 7.723, 7.302], [1.838, 8.551, 0.631], [4.785, 5.077, 2.945], [7.167, 8.909, 10.218], [0.007, 4.501, 0.274], [6.212, 9.728, 7.665], [9.993, 6.403, 4.958], [8.746, 4.39, 5.817], [5.858, 3.911, 8.542], [9.363, 5.991, 1.712], [1.586, 3.306, 2.077], [8.506, 8.043, 4.003], [10.638, 0.289, 3.673], [6.832, 5.914, 4.092], [7.26, 4.839, 0.108], [1.457, 6.169, 9.535], [3.74, 2.402, 6.898], [2.116, 3.526, 9.78], [2.518, 3.577, 4.531], [10.426, 3.221, 4.19], [1.525, 6.25, 5.947], [2.917, 0.929, 8.784], [8.436, 10.018, 5.74], [5.0, 6.869, 8.575], [9.93, 7.444, 10.137], [2.991, 6.672, 3.748], [2.064, 8.929, 3.32], [9.335, 1.728, 6.208], [5.577, 10.682, 4.892]]}}, "run_times": ["melt and quench on the learned potential PET-MAD-S 1.6 (with VASP's single points, to correct its pressure), 6 runs (97 to 102 atoms): 3,452 to 8,901 s each on 4 vCPUs (AMD EPYC, Intel Xeon).", "r²SCAN+rVV10 relaxation in VASP, 6 runs (97 to 102 atoms): 358 to 1,126 s each on 16 vCPUs (AMD EPYC).", "r²SCAN response to a field in VASP, 4 runs (97 to 102 atoms): 2,144 to 2,527 s each on 16 vCPUs (AMD EPYC).", "r²SCAN+rVV10 force constants in VASP, 4 runs (97 to 102 atoms): 527 to 1,769 s each on 16 vCPUs (AMD EPYC).", "r²SCAN+rVV10 elastic constants in VASP, 6 runs (97 to 102 atoms): 1,004 to 2,261 s each on 16 vCPUs (AMD EPYC).", "HSE06 levels in VASP, 4 runs (97 to 102 atoms): 323 to 459 s each on 16 vCPUs (AMD EPYC).", "r²SCAN optical spectrum in VASP, 4 runs (97 to 102 atoms): 756 to 1,018 s each on 16 vCPUs (AMD EPYC)."]}